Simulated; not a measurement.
{"formula": "BaSr2Al2", "space_group": "Cmc2_1", "property": "one free layer's structure and bands, and the energy to peel it off the crystal", "method": {"name": "r²SCAN+rVV10", "program": "dft", "known_error": "In our tests its exfoliation energies lay within the wide scatter of measurements for three crystals and 35% under the one measurement for a fourth, and of gapless layers only graphene has been compared, whose work function it put 0.3 eV too low."}, "notes": ["The layer's values leave out spin–orbit coupling.", "The layer was relaxed with about 14 Å of vacuum between its images, keeping its symmetry, and wasn't tested for distortions or unstable vibrations. Its cell is converged to about 0.3% by its stress, with any steps made between relaxations in fixed cells.", "The space group and the ground state are the bulk crystal's, as are the sizes of the errors in the later notes, though their warnings about the method hold for the layer too."], "caution": "Some of these results are doubtful; see the notes after them.", "values": {"exfoliation_energy_meV_per_Å2": 50.6, "exfoliation_energy_meV_per_atom": 157, "layer_band_gap_eV": 0.0, "layer_states_at_fermi_level_per_eV_per_atom": 1.0, "layer_work_function_eV": 2.94, "layer_magnetic_order": "none", "layer_thickness_between_outermost_nuclei_Å": 10.0, "layer_strain_when_freed_percent": {"least": -0.1, "greatest": 0.2}, "layer_spacing_in_the_crystal_Å": 12.97, "shortest_contact_between_layers_Å": 4.52}, "structure": {"free_layer": {"layer_group_in_its_standard_setting": "pm2_1n", "cell": {"a": 4.577, "b": 6.769, "gamma": 90.0}, "columns": ["element", "x", "y", "height_Å"], "atoms": [["Ba", 0.5, 0.6296, -3.725], ["Ba", 0.0, 0.1296, 3.725], ["Sr", 0.0, 0.1315, -4.998], ["Sr", 0.0, 0.8737, -0.58], ["Sr", 0.5, 0.3737, 0.58], ["Sr", 0.5, 0.6315, 4.998], ["Al", 0.5, 0.1423, -2.519], ["Al", 0.0, 0.3469, -2.035], ["Al", 0.5, 0.8469, 2.035], ["Al", 0.0, 0.6423, 2.519]], "relaxed_in": "r²SCAN+rVV10"}, "bulk_crystal": {"cell": {"a": 4.569, "b": 25.949, "c": 6.777}, "sites": [["Ba", "4a", 0, 0.1012, 0], ["Sr", "4a", 0, 0.2736, 0.2532], ["Sr", "4a", 0, 0.4424, 0.9973], ["Al", "4a", 0, 0.1552, 0.4806], ["Al", "4a", 0, 0.3271, 0.7778]], "relaxed_in": "r²SCAN+rVV10", "starting_structure": "a calculated one from the Alexandria database"}}, "ground_state": {"method": "r²SCAN+rVV10", "program": "dft", "energy_above_hull_meV_per_atom": 61, "magnetic_order": "none", "kind_of_order_is_decided_in_this_method": false}, "notes_on_the_results": {"notes": ["Those differ slightly, which adds to the error of any difference between the runs, and can by itself fail a check.", "The shortest contact between the crystal's layers is Sr–Sr, which may be partly a chemical bond, unlike those in the van der Waals crystals of our tests.", "The remaining notes are on the crystal's structure and ground state.", "A rougher run with a net moment of 1 μB held in the primitive cell lay 7.3 meV per atom lower, so a state with moments probably lies lower."]}, "run_times": {"this_property": ["r²SCAN+rVV10 single point, 7 runs (10 atoms, 480 k-points): 25 to 39 s each on 16 vCPUs (AMD EPYC), summing to 3.4 min.", "r²SCAN+rVV10 single point, 2 runs (10 atoms, 96 k-points, cell with vacuum): 24 to 31 s each on 16 vCPUs (AMD EPYC).", "r²SCAN+rVV10 relaxation in a fixed cell, 4 runs (10 atoms, 96 k-points, cell with vacuum): from 53 s (2 steps) to 77 s (4 steps) on 16 vCPUs (AMD EPYC), summing to 4.4 min.", "r²SCAN+rVV10 single point with band energies (10 atoms, 96 k-points, bands at 82 k-points, cell with vacuum): 50 s on 16 vCPUs (AMD EPYC).", "Together these used 2.5 vCPU-hours."]}}